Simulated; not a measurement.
{"formula": "La6Ti3O5Se9", "space_group": "C2/m", "property": "surface energy and work function", "of": {"face": "(0 0 1)", "terminations": ["Se, with Se at 0.09 Å, LaTiSe (out of La2TiSe) at 0.30 Å and Se at 0.61 Å beneath it as cut", "La (out of La2TiSe), with Se at 0.70 Å, O at 0.89 Å, O at 1.88 Å, Se at 2.14 Å, Se at 2.47 Å, La at 2.61 Å, La2Ti at 2.79 Å, La at 2.98 Å, Se at 3.11 Å, Se at 3.45 Å, O at 3.71 Å, O at 4.70 Å, Se at 4.89 Å, Se at 5.31 Å, Se at 5.40 Å, La2TiSe at 5.61 Å and Se at 5.93 Å beneath it as cut"]}, "method": {"name": "r²SCAN on a slab", "program": "dft", "known_error": "In our r²SCAN tests on four faces of Fe and Ni, work functions were 0.25 to 1.0 eV too low, and Fe's mean surface energy matched measurement; other magnets' are untested."}, "notes": ["The slab was started in the crystal's magnetic order, and no other was tried at the face.", "The surface stress is rough: in our test on one face of a metal, it went from 0.8 to 1.9 N/m with the mesh and the thickness.", "The moments are sizes, for each element's outermost atoms, however deep those lie. Each is within a sphere whose radius is about 0.4 of its atom's shortest bond, so a change in that bond at the face changes the value by that alone.", "The cut isn't flat, but goes round some atoms.", "The cut breaks 13.6 La–Se (3.00 to 3.74 Å), 2.3 La–O (2.49 to 2.54 Å), 1.1 Ti–O (1.97 Å) and 1.1 Ti–Se (2.71 Å) bonds per nm², for the two new faces together.", "The slab's two sides differ, so its energy and stress are their means, and any pair of numbers is in the order of the terminations.", "The slab is bare and stoichiometric. A learned potential (PET-OMat) chose its cut and starting positions, from which r²SCAN relaxed it, with its middle held. A reconstruction may have been missed, and no other thickness was tried.", "The remaining notes are on the crystal's structure and ground state.", "Without a U, r²SCAN can turn an insulating sulfide or selenide with moments into a metal, as r²SCAN did GaV₄S₈ in our tests, though most such metals had no gap in HSE06 either.", "r²SCAN can give a metal moments that are too large, or that the real one lacks, and can choose the wrong order."], "structure": {"cell": {"a": 44.347, "b": 3.981, "c": 11.156, "beta": 96.85}, "sites": [["La", "4i", 0.0371, 0, 0.7451], ["La", "4i", 0.1375, 0, 0.6555], ["La", "4i", 0.2883, 0, 0.9937], ["La", "4i", 0.289, 0, 0.541], ["La", "4i", 0.3879, 0, 0.9831], ["La", "4i", 0.4597, 0, 0.7478], ["Ti", "2a", 0, 0, 0], ["Ti", "2d", 0, 0.5, 0.5], ["Ti", "4i", 0.1423, 0, 0.3465], ["Ti", "4i", 0.2307, 0, 0.7402], ["O", "4i", 0.0126, 0, 0.1723], ["O", "4i", 0.1726, 0, 0.4666], ["O", "4i", 0.2324, 0, 0.9176], ["O", "4i", 0.2346, 0, 0.5705], ["O", "4i", 0.4887, 0, 0.3293], ["Se", "4i", 0.0401, 0, 0.4737], ["Se", "4i", 0.0909, 0, 0.1893], ["Se", "4i", 0.1559, 0, 0.9411], ["Se", "4i", 0.2283, 0, 0.2353], ["Se", "4i", 0.3099, 0, 0.2828], ["Se", "4i", 0.3368, 0, 0.7725], ["Se", "4i", 0.3858, 0, 0.5469], ["Se", "4i", 0.4071, 0, 0.2504], ["Se", "4i", 0.4602, 0, 0.0289]], "relaxed_in": "r²SCAN", "starting_structure": "a calculated one from the Materials Project", "slab": {"atoms": 46, "thickness_A": 11.1, "surface_cell": {"a": 3.98, "b": 22.26, "gamma": 84.9}}}, "values": {"mean_surface_energy_J_per_m2": 0.71, "work_function_eV": [4.02, 2.84], "mean_tensile_surface_stress_averaged_over_directions_N_per_m": 0.5, "outer_atoms_move_out_from_slab_middle_A": [{"Se": -0.03}, {"La": -0.41}], "moment_within_spheres_of_topmost_atoms_μB": [{"Ti": 0.5}, {"Ti": 0.63}], "their_moment_within_spheres_in_the_crystal_μB": [{"Ti": 0.54}, {"Ti": 0.62}]}, "ground_state": {"method": "r²SCAN", "program": "dft", "energy_above_hull_meV_per_atom": 9, "magnetic_order": "ferrimagnetic", "kind_of_order_is_decided_in_this_method": false}, "notes_on_the_results": {"notes": ["The remaining notes are on the crystal's structure and ground state.", "The magnetic order is undecided, since a search that included doubled cells couldn't be completed, and an order in one may lie lower. Within the cell too, the lowest states are too close to rank with confidence."]}, "run_times": {"this_property": ["The learned potential PET-OMat, first guess at the structure, which DFT may not use (46 atoms): 14 s on 4 vCPUs (Intel Xeon).", "The learned potential PET-OMat, screening and relaxations of candidate slabs, 3 runs (at most 96 atoms): from 3.4 min (1 face) to 8.8 min (10 faces) on 16 vCPUs, summing to 16 min.", "r²SCAN relaxation in a fixed cell, 2 runs (46 atoms, spin-polarised, cell with vacuum): 5.5 min (40 k-points, 6 steps) and 6.8 min (20 k-points, 7 steps) on 16 vCPUs (AMD EPYC).", "r²SCAN relaxation in a fixed cell, 3 runs (92 atoms, 20 k-points, spin-polarised, cell with vacuum): from 9.9 min (7 steps) to 15 min (6 steps) on 32 vCPUs (AMD EPYC), summing to 35 min.", "r²SCAN single point, 6 runs (spin-polarised): from 4.8 min (46 atoms, 70 k-points, cell with vacuum) to 12 min (92 atoms, 105 k-points) on 16 vCPUs, summing to 43 min.", "r²SCAN single point, 3 runs (92 atoms, spin-polarised, cell with vacuum): from 7.7 min (35 k-points) to 30 min (42 k-points) on 32 vCPUs, summing to 58 min.", "Together these used 68 vCPU-hours.", "These runs were for 5 cuts of its faces together."]}}